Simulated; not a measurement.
{"formula": "CeFeBr6", "space_group": "P-31m", "property": "electric field gradients and quadrupole couplings", "method": {"name": "r²SCAN+U+rVV10 (U = 2.5 eV on Fe)", "program": "dft", "known_error": "In our tests on 74 crystals, none a known magnet or with a U, 83 quadrupole couplings lay typically 10% from the measured ones, but small ones can be far off, and in four salts with nearly degenerate d orbitals Fe's Mössbauer splittings were mostly 1.6 to 3 times too large."}, "notes": ["The gradients are for atoms at rest. Vzz is the tensor's principal value of largest size. A coupling is the size of eQVzz/h, for the isotope's tabulated quadrupole moment Q (Stone, IAEA, INDC(NDS)-0833, 2021).", "Spin–orbit coupling is left out, which can move the gradients at and beside Ce. In our tests it moved some heavy elements' by next to nothing, and Bi's in Bi₂Se₃ by over half.", "The gradients are those of the magnetic state, whose order, uneven filling of the orbitals or slight distortion can give a site a gradient or an asymmetry that the structure's symmetry forbids. Where it makes a site's atoms differ, the largest is given. An NQR line leaves out the hyperfine field of that order, which would split it.", "The remaining notes are on the crystal's structure and ground state.", "r²SCAN leaves the 4f electron of trivalent Ce at the Fermi level, which can make an insulator a metal. A partly filled 4f shell has several states in r²SCAN, and a calculation can end in one that is up to 0.1 eV per atom above the lowest.", "In our tests on five chlorides and bromides, the gap in r²SCAN with a U was up to 1.5 eV too narrow.", "r²SCAN+U+rVV10 can choose the wrong magnetic order, or give one to a crystal that really has none."], "caution": "Some of these results are doubtful; see the notes after them.", "structure": {"cell": {"a": 6.662, "c": 6.614}, "sites": [["Ce", "1a", 0, 0, 0], ["Fe", "1b", 0, 0, 0.5], ["Br", "6k", 0.322, 0, 0.2689]], "relaxed_in": "r²SCAN+U+rVV10 (U = 2.5 eV on Fe)", "starting_structure": "a calculated one from the Alexandria database"}, "values": {"sites": {"Ce": {"Vzz_1e21_V_per_m2": null}, "Fe": {"Vzz_1e21_V_per_m2": -18.9, "asymmetry": 0.0}, "Br": {"Vzz_1e21_V_per_m2": -13.4, "asymmetry": 0.93, "Vzz_axis": "at right angles to c", "isotope": "79Br", "quadrupole_coupling_size_MHz": 100, "highest_NQR_line_MHz": 56.8}}}, "ground_state": {"method": "r²SCAN+U+rVV10", "program": "dft", "energy_above_hull_meV_per_atom": 43, "magnetic_order": "antiferromagnetic"}, "notes_on_the_results": {"notes": ["In 10²¹ V/m², Vzz comes out as −9.2 (asymmetry 0.00) at Ce. That isn't given as a value, since the f shell may be partly filled, and this calculation can't be relied on for which of its orbitals are filled.", "By Löwdin's projections, Br's p orbital along the axis of Vzz holds 1.86 electrons, and the two across it 1.74 each on average. These counts move charge from anions to cations, so they compare only between sites with like neighbours, and to about 0.03 electron. In our tests an imbalance of under 0.2 electron followed the gradient poorly.", "Where the asymmetry is near 1, Vzz's sign and axis say little.", "The remaining notes are on the crystal's structure and ground state.", "The crystal's relaxation began in space group C2/m with 8 atoms in the primitive cell, and ended within 0.03 Å of the higher symmetry of space group P-31m.", "The electrons with a U may settle in several states, and this is the lowest that a search found in this cell.", "Its Ce comes out tetravalent, with no moment, which is doubtful in a compound without N, O, F or Cl: in our tests Ce was trivalent in all 30 such compounds that had a gap and a measured structure, though most of their formulas ask for that. So the real crystal, if it exists, may have moments on Ce, and then a narrower gap or none, whatever the method's usual error."]}, "run_times": {"this_property": ["r²SCAN+U+rVV10 single point with electric field gradients (16 atoms, 96 k-points, spin-polarised): 69 s on 16 vCPUs (Intel Xeon).", "r²SCAN+U+rVV10 single point (16 atoms, 96 k-points, spin-polarised): 74 s on 16 vCPUs (Intel Xeon).", "Together these used 38 vCPU-minutes."]}}